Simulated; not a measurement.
{"material": "amorphous Be₂Ga₂O₅ on 4H-SiC", "family": "amorphous insulators on GaN and silicon carbide", "design": {"channel": "4H-SiC", "host": "Be", "guest": "Ga", "share": 0.5, "nitrogen": 0}, "what": "one periodic stack of amorphous Be₂Ga₂O₅ and 4H-SiC(0001), with two interfaces", "formula": "Be28Ga28C120H24O82Si120", "method": "Quenched from the melt with the learned potential PET-MAD, and partly relaxed in r²SCAN with the channel's inner planes held. The barriers use this stack's line-up, HSE06 edges for the channel, and dielectric-dependent PBE0 edges for the vibrating glass. The channel is two mirrored halves, whose backs are capped with hydrogen and face each other across a gap.", "check_against_measurements": {"summary": "Barriers for holes were compared with 18 photoemission values from three groups, mostly of simple oxides on GaN. A change of insulator within one group's values was 0.63 eV off, against 1.03 eV for predicting no change, but among the metal oxides alone it was hardly better than predicting no change. Barriers for electrons failed the same check (1.6 eV off, no better than no change), and oxynitrides, the interface's own dipole and the other properties are unchecked.", "properties": {"barrier for holes": {"bar": "missed, with an error in a change of 0.63 eV, where 0.5 was allowed and predicting no change gives 1.03", "least_change_taken_as_resolved": "0.65 eV"}}, "failed": {"barrier for electrons": "an error in a change of 1.63 eV, against a bar of 0.50 and 1.60 for predicting no change"}}, "known_limit": "Against 12 measured cases on GaN and SiC, ten of this method's conduction edges were within about 0.8 eV, as often high as low. MgO's was about 3 eV too low, and that of an oxide of Al and Ti 1.5 eV too high. So a change in the barrier for electrons between insulators was no better than predicting none.", "caveats": ["By our own rule, a cell is partly crystallised if its cations' strongest Bragg peak is over half a perfect crystal's. Glassy ones have 0.15 to 0.4 of it, and some lie between.", "The hybrid's gaps of these glasses can miss those of real films by about 2 eV either way. Silica's is 9.9 eV against a measured 8.9 (Afanas'ev and Stesmans, 2000), and MgO's barriers on GaN are 2.3 eV for holes and 0.1 for electrons, against a measured 1.2 and 2.8 (Supardan and colleagues, 2019)."], "quench_ps": 14.4, "partly_crystallised": false, "strongest_bragg_peak_of_the_cations": 0.225, "barriers_ev": {"electrons": 0.313, "holes": 2.508}, "r2scan_gap_at_one_k_point_ev": 2.243, "largest_force_left_ev_angstrom": 0.098, "structure_from_learned_potential": {"lattice_angstrom": [[9.228, 5.328, 0.0], [-9.228, 5.328, 0.0], [0.0, 0.0, 44.614]], "sites_fractional": [["Si", 0.003, 0.5062, 0.6136], ["Si", 0.1729, 0.8405, 0.6145], ["Si", 0.0039, 0.0061, 0.6152], ["Si", 0.1703, 0.3427, 0.6161], ["Si", 0.3357, 0.6745, 0.6148], ["Si", 0.3362, 0.1736, 0.6159], ["Si", 0.5015, 0.513, 0.6155], ["Si", 0.6715, 0.8388, 0.612], ["Si", 0.5016, 0.0033, 0.6149], ["Si", 0.6716, 0.3345, 0.6149], ["Si", 0.8327, 0.6702, 0.6133], ["Si", 0.8318, 0.1668, 0.6139], ["C", 0.1702, 0.6734, 0.5999], ["C", 0.3371, 0.0073, 0.6004], ["C", 0.1699, 0.1735, 0.6013], ["C", 0.3347, 0.5069, 0.6005], ["C", 0.5028, 0.8382, 0.6001], ["C", 0.5039, 0.3413, 0.6029], ["C", 0.6683, 0.6707, 0.599], ["C", 0.8384, 0.0048, 0.5995], ["C", 0.6666, 0.1684, 0.6], ["C", 0.8338, 0.5033, 0.6002], ["C", 0.0031, 0.8373, 0.6012], ["C", 0.0001, 0.3358, 0.6011], ["Si", 0.1675, 0.668, 0.5579], ["Si", 0.3339, 0.0014, 0.5582], ["Si", 0.1672, 0.168, 0.5586], ["Si", 0.3335, 0.5011, 0.5582], ["Si", 0.5, 0.834, 0.5578], ["Si", 0.5004, 0.3347, 0.5589], ["Si", 0.6664, 0.6667, 0.5574], ["Si", 0.8347, 0.0011, 0.5575], ["Si", 0.6662, 0.1667, 0.5578], ["Si", 0.833, 0.5003, 0.5579], ["Si", 0.0007, 0.834, 0.5582], ["Si", 0.0001, 0.3334, 0.5584], ["C", 0.1667, 0.5, 0.5438], ["C", 0.3333, 0.8333, 0.5438], ["C", 0.1667, 1.0, 0.5438], ["C", 0.3333, 0.3333, 0.5438], ["C", 0.5, 0.6667, 0.5438], ["C", 0.5, 0.1667, 0.5438], ["C", 0.6667, 0.5, 0.5438], ["C", 0.8333, 0.8333, 0.5438], ["C", 0.6667, 1.0, 0.5438], ["C", 0.8333, 0.3333, 0.5438], ["C", 0.0, 0.6667, 0.5438], ["C", 0.0, 0.1667, 0.5438], ["Si", 0.1667, 0.5, 0.5014], ["Si", 0.3333, 0.8333, 0.5014], ["Si", 0.1667, 1.0, 0.5014], ["Si", 0.3333, 0.3333, 0.5014], ["Si", 0.5, 0.6667, 0.5014], ["Si", 0.5, 0.1667, 0.5014], ["Si", 0.6667, 0.5, 0.5014], ["Si", 0.8333, 0.8333, 0.5014], ["Si", 0.6667, 1.0, 0.5014], ["Si", 0.8333, 0.3333, 0.5014], ["Si", 0.0, 0.6667, 0.5014], ["Si", 0.0, 0.1667, 0.5014], ["C", 0.1667, 0.6667, 0.4872], ["C", 0.3333, 0.0, 0.4872], ["C", 0.1667, 0.1667, 0.4872], ["C", 0.3333, 0.5, 0.4872], ["C", 0.5, 0.8333, 0.4872], ["C", 0.5, 0.3333, 0.4872], ["C", 0.6667, 0.6667, 0.4872], ["C", 0.8333, 0.0, 0.4872], ["C", 0.6667, 0.1667, 0.4872], ["C", 0.8333, 0.5, 0.4872], ["C", 0.0, 0.8333, 0.4872], ["C", 0.0, 0.3333, 0.4872], ["Si", 0.1667, 0.6667, 0.4449], ["Si", 0.3333, 0.0, 0.4449], ["Si", 0.1667, 0.1667, 0.4449], ["Si", 0.3333, 0.5, 0.4449], ["Si", 0.5, 0.8333, 0.4449], ["Si", 0.5, 0.3333, 0.4449], ["Si", 0.6667, 0.6667, 0.4449], ["Si", 0.8333, 0.0, 0.4449], ["Si", 0.6667, 0.1667, 0.4449], ["Si", 0.8333, 0.5, 0.4449], ["Si", 0.0, 0.8333, 0.4449], ["Si", 0.0, 0.3333, 0.4449], ["C", 1.0, 0.5, 0.431], ["C", 0.1667, 0.8333, 0.431], ["C", 0.0, 0.0, 0.431], ["C", 0.1667, 0.3333, 0.431], ["C", 0.3333, 0.6667, 0.431], ["C", 0.3333, 0.1667, 0.431], ["C", 0.5, 0.5, 0.431], ["C", 0.6667, 0.8333, 0.431], ["C", 0.5, 1.0, 0.431], ["C", 0.6667, 0.3333, 0.431], ["C", 0.8333, 0.6667, 0.431], ["C", 0.8333, 0.1667, 0.431], ["Si", 1.0, 0.5, 0.3885], ["Si", 0.1667, 0.8333, 0.3885], ["Si", 0.0, 0.0, 0.3885], ["Si", 0.1667, 0.3333, 0.3885], ["Si", 0.3333, 0.6667, 0.3885], ["Si", 0.3333, 0.1667, 0.3885], ["Si", 0.5, 0.5, 0.3885], ["Si", 0.6667, 0.8333, 0.3885], ["Si", 0.5, 1.0, 0.3885], ["Si", 0.6667, 0.3333, 0.3885], ["Si", 0.8333, 0.6667, 0.3885], ["Si", 0.8333, 0.1667, 0.3885], ["C", 0.1667, 0.6667, 0.3744], ["C", 0.3333, 0.0, 0.3744], ["C", 0.1667, 0.1667, 0.3744], ["C", 0.3333, 0.5, 0.3744], ["C", 0.5, 0.8333, 0.3744], ["C", 0.5, 0.3333, 0.3744], ["C", 0.6667, 0.6667, 0.3744], ["C", 0.8333, 0.0, 0.3744], ["C", 0.6667, 0.1667, 0.3744], ["C", 0.8333, 0.5, 0.3744], ["C", 0.0, 0.8333, 0.3744], ["C", 0.0, 0.3333, 0.3744], ["H", 0.1667, 0.6667, 0.3504], ["H", 0.3333, 0.0, 0.3504], ["H", 0.1667, 0.1667, 0.3504], ["H", 0.3333, 0.5, 0.3504], ["H", 0.5, 0.8333, 0.3504], ["H", 0.5, 0.3333, 0.3504], ["H", 0.6667, 0.6667, 0.3504], ["H", 0.8333, 0.0, 0.3504], ["H", 0.6667, 0.1667, 0.3504], ["H", 0.8333, 0.5, 0.3504], ["H", 0.0, 0.8333, 0.3504], ["H", 0.0, 0.3333, 0.3504], ["Si", 0.9967, 0.4986, 0.0015], ["Si", 0.1646, 0.8372, 0.0006], ["Si", 0.9946, 0.0004, 0.0004], ["Si", 0.1666, 0.3359, 0.0008], ["Si", 0.3302, 0.6705, 0.9998], ["Si", 0.3269, 0.166, 0.0005], ["Si", 0.4954, 0.4946, 0.9999], ["Si", 0.6627, 0.8197, 0.9973], ["Si", 0.4975, 0.9997, 0.0012], ["Si", 0.6628, 0.3264, 0.0011], ["Si", 0.8272, 0.6592, 0.0002], ["Si", 0.8285, 0.1594, 0.9995], ["C", 0.1635, 0.6681, 0.0143], ["C", 0.3309, 0.0012, 0.0148], ["C", 0.1619, 0.167, 0.0148], ["C", 0.3322, 0.5031, 0.0139], ["C", 0.4997, 0.8317, 0.0128], ["C", 0.4957, 0.3293, 0.0141], ["C", 0.6624, 0.6586, 0.0145], ["C", 0.8264, 0.9925, 0.0135], ["C", 0.6652, 0.1624, 0.0148], ["C", 0.8303, 0.496, 0.0146], ["C", 0.995, 0.8314, 0.0131], ["C", 0.9969, 0.3307, 0.0135], ["Si", 0.1665, 0.6673, 0.0567], ["Si", 0.333, 0.0006, 0.0568], ["Si", 0.1658, 0.1669, 0.0568], ["Si", 0.3336, 0.5011, 0.0564], ["Si", 0.5005, 0.8328, 0.0559], ["Si", 0.4992, 0.3326, 0.0564], ["Si", 0.6659, 0.6654, 0.0564], ["Si", 0.8316, 0.9981, 0.056], ["Si", 0.6665, 0.1657, 0.0567], ["Si", 0.8328, 0.4995, 0.0568], ["Si", 0.9989, 0.833, 0.0562], ["Si", 0.9994, 0.3325, 0.0564], ["C", 0.1667, 0.5, 0.0704], ["C", 0.3333, 0.8333, 0.0704], ["C", 0.1667, 1.0, 0.0704], ["C", 0.3333, 0.3333, 0.0704], ["C", 0.5, 0.6667, 0.0704], ["C", 0.5, 0.1667, 0.0704], ["C", 0.6667, 0.5, 0.0704], ["C", 0.8333, 0.8333, 0.0704], ["C", 0.6667, 1.0, 0.0704], ["C", 0.8333, 0.3333, 0.0704], ["C", 0.0, 0.6667, 0.0704], ["C", 0.0, 0.1667, 0.0704], ["Si", 0.1667, 0.5, 0.1129], ["Si", 0.3333, 0.8333, 0.1129], ["Si", 0.1667, 1.0, 0.1129], ["Si", 0.3333, 0.3333, 0.1129], ["Si", 0.5, 0.6667, 0.1129], ["Si", 0.5, 0.1667, 0.1129], ["Si", 0.6667, 0.5, 0.1129], ["Si", 0.8333, 0.8333, 0.1129], ["Si", 0.6667, 1.0, 0.1129], ["Si", 0.8333, 0.3333, 0.1129], ["Si", 0.0, 0.6667, 0.1129], ["Si", 0.0, 0.1667, 0.1129], ["C", 0.1667, 0.6667, 0.127], ["C", 0.3333, 0.0, 0.127], ["C", 0.1667, 0.1667, 0.127], ["C", 0.3333, 0.5, 0.127], ["C", 0.5, 0.8333, 0.127], ["C", 0.5, 0.3333, 0.127], ["C", 0.6667, 0.6667, 0.127], ["C", 0.8333, 0.0, 0.127], ["C", 0.6667, 0.1667, 0.127], ["C", 0.8333, 0.5, 0.127], ["C", 0.0, 0.8333, 0.127], ["C", 0.0, 0.3333, 0.127], ["Si", 0.1667, 0.6667, 0.1693], ["Si", 0.3333, 0.0, 0.1693], ["Si", 0.1667, 0.1667, 0.1693], ["Si", 0.3333, 0.5, 0.1693], ["Si", 0.5, 0.8333, 0.1693], ["Si", 0.5, 0.3333, 0.1693], ["Si", 0.6667, 0.6667, 0.1693], ["Si", 0.8333, 0.0, 0.1693], ["Si", 0.6667, 0.1667, 0.1693], ["Si", 0.8333, 0.5, 0.1693], ["Si", 0.0, 0.8333, 0.1693], ["Si", 0.0, 0.3333, 0.1693], ["C", 1.0, 0.5, 0.1833], ["C", 0.1667, 0.8333, 0.1833], ["C", 0.0, 0.0, 0.1833], ["C", 0.1667, 0.3333, 0.1833], ["C", 0.3333, 0.6667, 0.1833], ["C", 0.3333, 0.1667, 0.1833], ["C", 0.5, 0.5, 0.1833], ["C", 0.6667, 0.8333, 0.1833], ["C", 0.5, 1.0, 0.1833], ["C", 0.6667, 0.3333, 0.1833], ["C", 0.8333, 0.6667, 0.1833], ["C", 0.8333, 0.1667, 0.1833], ["Si", 1.0, 0.5, 0.2257], ["Si", 0.1667, 0.8333, 0.2257], ["Si", 0.0, 0.0, 0.2257], ["Si", 0.1667, 0.3333, 0.2257], ["Si", 0.3333, 0.6667, 0.2257], ["Si", 0.3333, 0.1667, 0.2257], ["Si", 0.5, 0.5, 0.2257], ["Si", 0.6667, 0.8333, 0.2257], ["Si", 0.5, 1.0, 0.2257], ["Si", 0.6667, 0.3333, 0.2257], ["Si", 0.8333, 0.6667, 0.2257], ["Si", 0.8333, 0.1667, 0.2257], ["C", 0.1667, 0.6667, 0.2399], ["C", 0.3333, 0.0, 0.2399], ["C", 0.1667, 0.1667, 0.2399], ["C", 0.3333, 0.5, 0.2399], ["C", 0.5, 0.8333, 0.2399], ["C", 0.5, 0.3333, 0.2399], ["C", 0.6667, 0.6667, 0.2399], ["C", 0.8333, 0.0, 0.2399], ["C", 0.6667, 0.1667, 0.2399], ["C", 0.8333, 0.5, 0.2399], ["C", 0.0, 0.8333, 0.2399], ["C", 0.0, 0.3333, 0.2399], ["H", 0.1667, 0.6667, 0.2639], ["H", 0.3333, 0.0, 0.2639], ["H", 0.1667, 0.1667, 0.2639], ["H", 0.3333, 0.5, 0.2639], ["H", 0.5, 0.8333, 0.2639], ["H", 0.5, 0.3333, 0.2639], ["H", 0.6667, 0.6667, 0.2639], ["H", 0.8333, 0.0, 0.2639], ["H", 0.6667, 0.1667, 0.2639], ["H", 0.8333, 0.5, 0.2639], ["H", 0.0, 0.8333, 0.2639], ["H", 0.0, 0.3333, 0.2639], ["O", 0.9046, 0.0742, 0.9114], ["O", 0.3509, 0.2454, 0.7625], ["O", 0.8782, 0.3702, 0.8102], ["O", 0.4306, 0.6604, 0.7106], ["Ga", 0.9061, 0.6767, 0.8247], ["O", 0.6264, 0.8711, 0.7555], ["Be", 0.3436, 0.8459, 0.6664], ["Be", 0.1528, 0.0144, 0.9509], ["O", 0.2876, 0.3012, 0.9139], ["Be", 0.9198, 0.6999, 0.6777], ["Be", 0.3256, 0.3317, 0.9484], ["Ga", 0.2183, 0.2692, 0.7387], ["Be", 0.729, 0.6961, 0.889], ["O", 0.6864, 0.3207, 0.6518], ["O", 0.725, 0.9217, 0.8567], ["O", 0.1828, 0.3664, 0.6521], ["O", 0.0161, 0.828, 0.6976], ["O", 0.5665, 0.5603, 0.7466], ["O", 0.7876, 0.2117, 0.8593], ["O", 0.0058, 0.5239, 0.6489], ["O", 0.8102, 0.6359, 0.9631], ["O", 0.6674, 0.3153, 0.9652], ["O", 0.1825, 0.8674, 0.9639], ["O", 0.4389, 0.3813, 0.8097], ["Be", 0.9922, 0.9937, 0.8054], ["O", 0.7718, 0.161, 0.7625], ["O", 0.4933, 0.2146, 0.915], ["Be", 0.3023, 0.2356, 0.7954], ["Ga", 0.6202, 0.1864, 0.773], ["Ga", 0.4204, 0.2612, 0.6904], ["Be", 0.7672, 0.9892, 0.6655], ["Ga", 0.2581, 0.5441, 0.837], ["O", 0.6896, 0.8402, 0.6488], ["Be", 0.4801, 0.8705, 0.7605], ["O", 0.0188, 0.1871, 0.744], ["O", 0.3345, 0.445, 0.8596], ["O", 0.5097, 0.5543, 0.6517], ["O", 0.073, 0.3781, 0.8536], ["O", 0.7906, 0.3926, 0.9139], ["O", 0.6404, 0.6609, 0.8579], ["O", 0.0051, 0.0053, 0.652], ["Ga", 0.5555, 0.4385, 0.7765], ["Be", 0.8196, 0.7299, 0.7741], ["Ga", 0.7046, 0.5797, 0.7187], ["Ga", 0.2085, 0.8009, 0.7816], ["O", 0.8637, 0.5508, 0.6934], ["Ga", 0.9276, 0.2441, 0.8287], ["O", 0.8677, 0.6623, 0.7464], ["O", 0.5999, 0.4285, 0.6929], ["O", 0.1944, 0.8573, 0.6517], ["O", 0.0897, 0.1258, 0.8713], ["Be", 0.9009, 0.0726, 0.9454], ["Ga", 0.8904, 0.5526, 0.9375], ["Be", 0.0223, 0.7993, 0.7313], ["O", 0.2497, 0.0972, 0.7081], ["O", 0.1674, 0.115, 0.8109], ["O", 0.4561, 0.9475, 0.8624], ["O", 0.3115, 0.6853, 0.9624], ["Be", 0.6699, 0.6922, 0.6631], ["Ga", 0.8255, 0.0211, 0.7689], ["O", 0.0041, 0.0152, 0.9632], ["O", 0.3373, 0.3817, 0.7051], ["O", 0.2146, 0.6717, 0.8584], ["O", 0.7113, 0.7318, 0.6978], ["Ga", 0.3473, 0.9982, 0.7249], ["Be", 0.4575, 0.9498, 0.8962], ["Be", 0.8417, 0.8695, 0.8555], ["Be", 0.9919, 0.9986, 0.8965], ["Be", 0.8496, 0.5061, 0.7573], ["O", 0.9466, 0.8663, 0.8315], ["O", 0.3198, 0.7275, 0.7591], ["O", 0.5146, 0.1516, 0.7036], ["Be", 0.7245, 0.4428, 0.6746], ["O", 0.8059, 0.1363, 0.6502], ["O", 0.6831, 0.3789, 0.7617], ["O", 0.1718, 0.5183, 0.7998], ["O", 0.888, 0.5459, 0.8555], ["O", 0.4868, 0.4812, 0.9628], ["Be", 0.6454, 0.6286, 0.9483], ["O", 0.1414, 0.9838, 0.9156], ["O", 0.1699, 0.5404, 0.703], ["O", 0.8106, 0.668, 0.6505], ["O", 0.6972, 0.9938, 0.6957], ["O", 0.8735, 0.837, 0.8879], ["O", 0.4831, 0.9985, 0.9643], ["Be", 0.0144, 0.5003, 0.793], ["Be", 0.158, 0.8372, 0.9141], ["Be", 0.5897, 0.7734, 0.8476], ["O", 0.0042, 0.505, 0.964], ["O", 0.4656, 0.011, 0.7594], ["O", 0.3147, 0.1139, 0.8586], ["Be", 0.2954, 0.6926, 0.7171], ["O", 0.3314, 0.8415, 0.7021], ["O", 0.0299, 0.6621, 0.7975], ["Ga", 0.6299, 0.4001, 0.902], ["O", 0.973, 0.4702, 0.7563], ["Ga", 0.9907, 0.4722, 0.6872], ["O", 0.6614, 0.7793, 0.9621], ["O", 0.316, 0.8878, 0.815], ["Ga", 0.0476, 0.5561, 0.8786], ["O", 0.9083, 0.0895, 0.808], ["O", 0.121, 0.4572, 0.9064], ["O", 0.2906, 0.4614, 0.7542], ["O", 0.4437, 0.7218, 0.8326], ["O", 0.6133, 0.0354, 0.911], ["O", 0.3363, 0.6913, 0.6518], ["O", 0.7401, 0.6114, 0.7992], ["Ga", 0.4259, 0.0608, 0.8355], ["Ga", 0.659, 0.1438, 0.6807], ["Ga", 0.3119, 0.5189, 0.6762], ["O", 0.5814, 0.2002, 0.8142], ["Ga", 0.1457, 0.9903, 0.674], ["O", 0.328, 0.169, 0.653], ["Be", 0.3555, 0.805, 0.8427], ["O", 0.4944, 0.9919, 0.6519], ["O", 0.2978, 0.1689, 0.9638], ["O", 0.8999, 0.8975, 0.7747], ["Be", 0.2612, 0.5639, 0.771], ["Ga", 0.5092, 0.4734, 0.8457], ["O", 0.599, 0.3747, 0.8611], ["O", 0.8267, 0.1444, 0.9631], ["Ga", 0.7587, 0.0626, 0.8849], ["O", 0.0395, 0.6734, 0.9116], ["Be", 0.3353, 0.8653, 0.9498], ["Be", 0.415, 0.5228, 0.7305], ["Ga", 0.9251, 0.293, 0.739], ["Ga", 0.7433, 0.3469, 0.8406], ["Ga", 0.616, 0.82, 0.7149], ["Be", 0.1754, 0.1055, 0.8451], ["O", 0.321, 0.8789, 0.9159], ["O", 0.1891, 0.3591, 0.9635], ["O", 0.6599, 0.5812, 0.9143], ["O", 0.1668, 0.8756, 0.7488], ["Ga", 0.3088, 0.1482, 0.8993], ["Ga", 0.1697, 0.3269, 0.884], ["Ga", 0.1673, 0.5094, 0.9446], ["Ga", 0.6182, 0.167, 0.9385], ["O", 0.8509, 0.2939, 0.7016]]}, "structure_after_r2scan": {"lattice_angstrom": [[9.228, 5.328, 0.0], [-9.228, 5.328, 0.0], [0.0, 0.0, 44.614]], "sites_fractional": [["Si", 0.003, 0.5042, 0.6134], ["Si", 0.173, 0.8377, 0.6141], ["Si", 0.0042, 0.0036, 0.615], ["Si", 0.1703, 0.3401, 0.6157], ["Si", 0.3359, 0.6716, 0.6144], ["Si", 0.3362, 0.1713, 0.6156], ["Si", 0.5016, 0.5099, 0.6151], ["Si", 0.6716, 0.8362, 0.6118], ["Si", 0.5015, 0.0008, 0.6144], ["Si", 0.6717, 0.332, 0.6147], ["Si", 0.8332, 0.6679, 0.6131], ["Si", 0.8314, 0.1639, 0.6137], ["C", 0.1702, 0.6708, 0.5997], ["C", 0.3371, 0.0052, 0.6002], ["C", 0.17, 0.1715, 0.6012], ["C", 0.3349, 0.5044, 0.6003], ["C", 0.5031, 0.8359, 0.5999], ["C", 0.5043, 0.3392, 0.6028], ["C", 0.6685, 0.6685, 0.5989], ["C", 0.8385, 0.0026, 0.5993], ["C", 0.6667, 0.1663, 0.5998], ["C", 0.834, 0.5012, 0.6001], ["C", 0.0032, 0.8351, 0.601], ["C", 0.9999, 0.3336, 0.6012], ["Si", 0.1675, 0.6676, 0.5578], ["Si", 0.334, 0.0011, 0.5581], ["Si", 0.1672, 0.1676, 0.5586], ["Si", 0.3335, 0.5008, 0.5581], ["Si", 0.5001, 0.8336, 0.5578], ["Si", 0.5005, 0.3344, 0.5589], ["Si", 0.6664, 0.6664, 0.5573], ["Si", 0.8348, 0.0007, 0.5575], ["Si", 0.6662, 0.1663, 0.5578], ["Si", 0.833, 0.4999, 0.5578], ["Si", 0.0008, 0.8336, 0.5582], ["Si", 0.9999, 0.3329, 0.5584], ["C", 0.1667, 0.5, 0.5438], ["C", 0.3333, 0.8333, 0.5438], ["C", 0.1667, 1.0, 0.5438], ["C", 0.3333, 0.3333, 0.5438], ["C", 0.5, 0.6667, 0.5438], ["C", 0.5, 0.1667, 0.5438], ["C", 0.6667, 0.5, 0.5438], ["C", 0.8333, 0.8333, 0.5438], ["C", 0.6667, 1.0, 0.5438], ["C", 0.8333, 0.3333, 0.5438], ["C", 0.0, 0.6667, 0.5438], ["C", 0.0, 0.1667, 0.5438], ["Si", 0.1667, 0.5, 0.5014], ["Si", 0.3333, 0.8333, 0.5014], ["Si", 0.1667, 1.0, 0.5014], ["Si", 0.3333, 0.3333, 0.5014], ["Si", 0.5, 0.6667, 0.5014], ["Si", 0.5, 0.1667, 0.5014], ["Si", 0.6667, 0.5, 0.5014], ["Si", 0.8333, 0.8333, 0.5014], ["Si", 0.6667, 1.0, 0.5014], ["Si", 0.8333, 0.3333, 0.5014], ["Si", 0.0, 0.6667, 0.5014], ["Si", 0.0, 0.1667, 0.5014], ["C", 0.1667, 0.6667, 0.4872], ["C", 0.3333, 0.0, 0.4872], ["C", 0.1667, 0.1667, 0.4872], ["C", 0.3333, 0.5, 0.4872], ["C", 0.5, 0.8333, 0.4872], ["C", 0.5, 0.3333, 0.4872], ["C", 0.6667, 0.6667, 0.4872], ["C", 0.8333, 0.0, 0.4872], ["C", 0.6667, 0.1667, 0.4872], ["C", 0.8333, 0.5, 0.4872], ["C", 0.0, 0.8333, 0.4872], ["C", 0.0, 0.3333, 0.4872], ["Si", 0.1667, 0.6667, 0.4449], ["Si", 0.3333, 0.0, 0.4449], ["Si", 0.1667, 0.1667, 0.4449], ["Si", 0.3333, 0.5, 0.4449], ["Si", 0.5, 0.8333, 0.4449], ["Si", 0.5, 0.3333, 0.4449], ["Si", 0.6667, 0.6667, 0.4449], ["Si", 0.8333, 0.0, 0.4449], ["Si", 0.6667, 0.1667, 0.4449], ["Si", 0.8333, 0.5, 0.4449], ["Si", 0.0, 0.8333, 0.4449], ["Si", 0.0, 0.3333, 0.4449], ["C", 1.0, 0.5, 0.431], ["C", 0.1667, 0.8333, 0.431], ["C", 0.0, 0.0, 0.431], ["C", 0.1667, 0.3333, 0.431], ["C", 0.3333, 0.6667, 0.431], ["C", 0.3333, 0.1667, 0.431], ["C", 0.5, 0.5, 0.431], ["C", 0.6667, 0.8333, 0.431], ["C", 0.5, 1.0, 0.431], ["C", 0.6667, 0.3333, 0.431], ["C", 0.8333, 0.6667, 0.431], ["C", 0.8333, 0.1667, 0.431], ["Si", 1.0, 0.5, 0.3885], ["Si", 0.1667, 0.8333, 0.3885], ["Si", 0.0, 0.0, 0.3885], ["Si", 0.1667, 0.3333, 0.3885], ["Si", 0.3333, 0.6667, 0.3885], ["Si", 0.3333, 0.1667, 0.3885], ["Si", 0.5, 0.5, 0.3885], ["Si", 0.6667, 0.8333, 0.3885], ["Si", 0.5, 1.0, 0.3885], ["Si", 0.6667, 0.3333, 0.3885], ["Si", 0.8333, 0.6667, 0.3885], ["Si", 0.8333, 0.1667, 0.3885], ["C", 0.1667, 0.6667, 0.3744], ["C", 0.3333, 0.0, 0.3744], ["C", 0.1667, 0.1667, 0.3744], ["C", 0.3333, 0.5, 0.3744], ["C", 0.5, 0.8333, 0.3744], ["C", 0.5, 0.3333, 0.3744], ["C", 0.6667, 0.6667, 0.3744], ["C", 0.8333, 0.0, 0.3744], ["C", 0.6667, 0.1667, 0.3744], ["C", 0.8333, 0.5, 0.3744], ["C", 0.0, 0.8333, 0.3744], ["C", 0.0, 0.3333, 0.3744], ["H", 0.1667, 0.6667, 0.3504], ["H", 0.3333, 0.0, 0.3504], ["H", 0.1667, 0.1667, 0.3504], ["H", 0.3333, 0.5, 0.3504], ["H", 0.5, 0.8333, 0.3504], ["H", 0.5, 0.3333, 0.3504], ["H", 0.6667, 0.6667, 0.3504], ["H", 0.8333, 0.0, 0.3504], ["H", 0.6667, 0.1667, 0.3504], ["H", 0.8333, 0.5, 0.3504], ["H", 0.0, 0.8333, 0.3504], ["H", 0.0, 0.3333, 0.3504], ["Si", 0.9969, 0.4972, 0.0013], ["Si", 0.1648, 0.8354, 0.0005], ["Si", 0.9951, 0.9992, 0.0004], ["Si", 0.1669, 0.3343, 0.0007], ["Si", 0.3304, 0.6689, 0.9998], ["Si", 0.3275, 0.1647, 0.0004], ["Si", 0.496, 0.4937, 0.9996], ["Si", 0.663, 0.8186, 0.9969], ["Si", 0.4973, 0.9979, 0.0012], ["Si", 0.6639, 0.3256, 0.0004], ["Si", 0.8282, 0.6585, 0.0], ["Si", 0.8279, 0.1578, 0.9992], ["C", 0.1635, 0.6666, 0.0142], ["C", 0.3311, 0.9998, 0.0147], ["C", 0.1626, 0.1659, 0.0147], ["C", 0.3326, 0.5018, 0.0138], ["C", 0.5, 0.8305, 0.0127], ["C", 0.4968, 0.3286, 0.0137], ["C", 0.6631, 0.6581, 0.0143], ["C", 0.8267, 0.9917, 0.0133], ["C", 0.665, 0.1615, 0.0145], ["C", 0.8307, 0.495, 0.0143], ["C", 0.9955, 0.8305, 0.0131], ["C", 0.9968, 0.3291, 0.0132], ["Si", 0.1663, 0.667, 0.0566], ["Si", 0.333, 0.0004, 0.0567], ["Si", 0.1658, 0.1667, 0.0567], ["Si", 0.3337, 0.501, 0.0563], ["Si", 0.5006, 0.8325, 0.0558], ["Si", 0.4994, 0.3324, 0.0562], ["Si", 0.6659, 0.6651, 0.0563], ["Si", 0.8315, 0.9979, 0.0559], ["Si", 0.6665, 0.1655, 0.0566], ["Si", 0.8327, 0.4992, 0.0566], ["Si", 0.9989, 0.8327, 0.0561], ["Si", 0.9993, 0.3321, 0.0562], ["C", 0.1667, 0.5, 0.0704], ["C", 0.3333, 0.8333, 0.0704], ["C", 0.1667, 1.0, 0.0704], ["C", 0.3333, 0.3333, 0.0704], ["C", 0.5, 0.6667, 0.0704], ["C", 0.5, 0.1667, 0.0704], ["C", 0.6667, 0.5, 0.0704], ["C", 0.8333, 0.8333, 0.0704], ["C", 0.6667, 1.0, 0.0704], ["C", 0.8333, 0.3333, 0.0704], ["C", 0.0, 0.6667, 0.0704], ["C", 0.0, 0.1667, 0.0704], ["Si", 0.1667, 0.5, 0.1129], ["Si", 0.3333, 0.8333, 0.1129], ["Si", 0.1667, 1.0, 0.1129], ["Si", 0.3333, 0.3333, 0.1129], ["Si", 0.5, 0.6667, 0.1129], ["Si", 0.5, 0.1667, 0.1129], ["Si", 0.6667, 0.5, 0.1129], ["Si", 0.8333, 0.8333, 0.1129], ["Si", 0.6667, 1.0, 0.1129], ["Si", 0.8333, 0.3333, 0.1129], ["Si", 0.0, 0.6667, 0.1129], ["Si", 0.0, 0.1667, 0.1129], ["C", 0.1667, 0.6667, 0.127], ["C", 0.3333, 0.0, 0.127], ["C", 0.1667, 0.1667, 0.127], ["C", 0.3333, 0.5, 0.127], ["C", 0.5, 0.8333, 0.127], ["C", 0.5, 0.3333, 0.127], ["C", 0.6667, 0.6667, 0.127], ["C", 0.8333, 0.0, 0.127], ["C", 0.6667, 0.1667, 0.127], ["C", 0.8333, 0.5, 0.127], ["C", 0.0, 0.8333, 0.127], ["C", 0.0, 0.3333, 0.127], ["Si", 0.1667, 0.6667, 0.1693], ["Si", 0.3333, 0.0, 0.1693], ["Si", 0.1667, 0.1667, 0.1693], ["Si", 0.3333, 0.5, 0.1693], ["Si", 0.5, 0.8333, 0.1693], ["Si", 0.5, 0.3333, 0.1693], ["Si", 0.6667, 0.6667, 0.1693], ["Si", 0.8333, 0.0, 0.1693], ["Si", 0.6667, 0.1667, 0.1693], ["Si", 0.8333, 0.5, 0.1693], ["Si", 0.0, 0.8333, 0.1693], ["Si", 0.0, 0.3333, 0.1693], ["C", 1.0, 0.5, 0.1833], ["C", 0.1667, 0.8333, 0.1833], ["C", 0.0, 0.0, 0.1833], ["C", 0.1667, 0.3333, 0.1833], ["C", 0.3333, 0.6667, 0.1833], ["C", 0.3333, 0.1667, 0.1833], ["C", 0.5, 0.5, 0.1833], ["C", 0.6667, 0.8333, 0.1833], ["C", 0.5, 1.0, 0.1833], ["C", 0.6667, 0.3333, 0.1833], ["C", 0.8333, 0.6667, 0.1833], ["C", 0.8333, 0.1667, 0.1833], ["Si", 1.0, 0.5, 0.2257], ["Si", 0.1667, 0.8333, 0.2257], ["Si", 0.0, 0.0, 0.2257], ["Si", 0.1667, 0.3333, 0.2257], ["Si", 0.3333, 0.6667, 0.2257], ["Si", 0.3333, 0.1667, 0.2257], ["Si", 0.5, 0.5, 0.2257], ["Si", 0.6667, 0.8333, 0.2257], ["Si", 0.5, 1.0, 0.2257], ["Si", 0.6667, 0.3333, 0.2257], ["Si", 0.8333, 0.6667, 0.2257], ["Si", 0.8333, 0.1667, 0.2257], ["C", 0.1667, 0.6667, 0.2399], ["C", 0.3333, 0.0, 0.2399], ["C", 0.1667, 0.1667, 0.2399], ["C", 0.3333, 0.5, 0.2399], ["C", 0.5, 0.8333, 0.2399], ["C", 0.5, 0.3333, 0.2399], ["C", 0.6667, 0.6667, 0.2399], ["C", 0.8333, 0.0, 0.2399], ["C", 0.6667, 0.1667, 0.2399], ["C", 0.8333, 0.5, 0.2399], ["C", 0.0, 0.8333, 0.2399], ["C", 0.0, 0.3333, 0.2399], ["H", 0.1667, 0.6667, 0.2639], ["H", 0.3333, 0.0, 0.2639], ["H", 0.1667, 0.1667, 0.2639], ["H", 0.3333, 0.5, 0.2639], ["H", 0.5, 0.8333, 0.2639], ["H", 0.5, 0.3333, 0.2639], ["H", 0.6667, 0.6667, 0.2639], ["H", 0.8333, 0.0, 0.2639], ["H", 0.6667, 0.1667, 0.2639], ["H", 0.8333, 0.5, 0.2639], ["H", 0.0, 0.8333, 0.2639], ["H", 0.0, 0.3333, 0.2639], ["O", 0.9031, 0.0654, 0.9115], ["O", 0.3361, 0.222, 0.7617], ["O", 0.8799, 0.3641, 0.8102], ["O", 0.4316, 0.6507, 0.7105], ["Ga", 0.9148, 0.6731, 0.8253], ["O", 0.6322, 0.866, 0.7551], ["Be", 0.3447, 0.8394, 0.666], ["Be", 0.1527, 0.0121, 0.9511], ["O", 0.2902, 0.2966, 0.9137], ["Be", 0.9172, 0.6891, 0.6772], ["Be", 0.325, 0.3282, 0.9482], ["Ga", 0.2144, 0.2578, 0.739], ["Be", 0.7311, 0.6879, 0.8882], ["O", 0.6862, 0.3147, 0.6514], ["O", 0.7266, 0.9128, 0.8561], ["O", 0.1828, 0.3627, 0.6517], ["O", 0.0154, 0.8172, 0.697], ["O", 0.5652, 0.5498, 0.7466], ["O", 0.7876, 0.2012, 0.8587], ["O", 0.0064, 0.523, 0.6489], ["O", 0.8114, 0.6348, 0.9629], ["O", 0.6717, 0.3135, 0.9645], ["O", 0.1823, 0.8645, 0.9636], ["O", 0.4464, 0.376, 0.8087], ["Be", 0.9999, 0.9911, 0.8052], ["O", 0.773, 0.1554, 0.7625], ["O", 0.4984, 0.2091, 0.9154], ["Be", 0.3064, 0.228, 0.7945], ["Ga", 0.621, 0.1805, 0.773], ["Ga", 0.4171, 0.2516, 0.6903], ["Be", 0.7692, 0.9841, 0.6653], ["Ga", 0.2571, 0.5358, 0.8371], ["O", 0.6913, 0.8358, 0.6485], ["Be", 0.4852, 0.8644, 0.7608], ["O", 0.013, 0.1751, 0.7426], ["O", 0.3309, 0.4312, 0.8587], ["O", 0.5097, 0.5503, 0.6515], ["O", 0.0724, 0.3706, 0.8539], ["O", 0.7998, 0.394, 0.913], ["O", 0.6376, 0.649, 0.8579], ["O", 0.0058, 0.0014, 0.6518], ["Ga", 0.5819, 0.4553, 0.7791], ["Be", 0.8359, 0.7317, 0.7737], ["Ga", 0.703, 0.571, 0.7185], ["Ga", 0.2138, 0.7946, 0.7815], ["O", 0.8606, 0.5407, 0.6933], ["Ga", 0.9303, 0.2375, 0.8284], ["O", 0.8708, 0.6558, 0.7459], ["O", 0.5969, 0.4186, 0.6931], ["O", 0.1957, 0.8524, 0.6512], ["O", 0.0886, 0.1178, 0.8714], ["Be", 0.8975, 0.0655, 0.9454], ["Ga", 0.8913, 0.5508, 0.9376], ["Be", 0.0253, 0.7896, 0.7304], ["O", 0.2488, 0.0844, 0.7071], ["O", 0.1735, 0.1107, 0.8118], ["O", 0.4578, 0.9403, 0.8627], ["O", 0.312, 0.6832, 0.9623], ["Be", 0.6717, 0.6872, 0.6627], ["Ga", 0.8341, 0.0187, 0.7679], ["O", 0.0037, 0.013, 0.963], ["O", 0.3345, 0.3714, 0.705], ["O", 0.2133, 0.6642, 0.8581], ["O", 0.7114, 0.7236, 0.6976], ["Ga", 0.3487, 0.9902, 0.7246], ["Be", 0.4589, 0.9444, 0.8964], ["Be", 0.8487, 0.8684, 0.8551], ["Be", 0.9926, 0.9918, 0.8968], ["Be", 0.8538, 0.4996, 0.7563], ["O", 0.9507, 0.8614, 0.8311], ["O", 0.3262, 0.721, 0.7602], ["O", 0.5151, 0.1439, 0.7033], ["Be", 0.7212, 0.4262, 0.6759], ["O", 0.8034, 0.1295, 0.6499], ["O", 0.6883, 0.3754, 0.7619], ["O", 0.1718, 0.5083, 0.7998], ["O", 0.8908, 0.5395, 0.8554], ["O", 0.488, 0.4805, 0.9624], ["Be", 0.6464, 0.6259, 0.9481], ["O", 0.1427, 0.9801, 0.9158], ["O", 0.1714, 0.5351, 0.7021], ["O", 0.8116, 0.6653, 0.6501], ["O", 0.6966, 0.9851, 0.6953], ["O", 0.8758, 0.8299, 0.8872], ["O", 0.4831, 0.9946, 0.9643], ["Be", 0.0162, 0.4933, 0.7929], ["Be", 0.1593, 0.8337, 0.9152], ["Be", 0.5904, 0.7632, 0.8476], ["O", 0.0047, 0.5022, 0.9638], ["O", 0.4689, 0.0037, 0.7592], ["O", 0.3183, 0.1091, 0.8595], ["Be", 0.2978, 0.684, 0.7157], ["O", 0.3359, 0.8347, 0.7017], ["O", 0.0332, 0.656, 0.7971], ["Ga", 0.6345, 0.3945, 0.9023], ["O", 0.9765, 0.464, 0.7561], ["Ga", 0.9918, 0.4649, 0.6865], ["O", 0.6628, 0.7786, 0.9617], ["O", 0.3176, 0.8815, 0.8153], ["Ga", 0.0484, 0.5509, 0.8793], ["O", 0.9149, 0.0859, 0.8072], ["O", 0.1257, 0.4542, 0.9066], ["O", 0.2868, 0.4514, 0.7537], ["O", 0.4437, 0.7136, 0.833], ["O", 0.6147, 0.0296, 0.9109], ["O", 0.3378, 0.6871, 0.6515], ["O", 0.7502, 0.614, 0.7988], ["Ga", 0.4274, 0.0541, 0.8357], ["Ga", 0.6552, 0.132, 0.6798], ["Ga", 0.3155, 0.5128, 0.6755], ["O", 0.5832, 0.1931, 0.8143], ["Ga", 0.1434, 0.9801, 0.6734], ["O", 0.3285, 0.1653, 0.6526], ["Be", 0.3568, 0.7978, 0.843], ["O", 0.4944, 0.9875, 0.6515], ["O", 0.2982, 0.1664, 0.9636], ["O", 0.9123, 0.897, 0.774], ["Be", 0.2634, 0.5562, 0.7712], ["Ga", 0.5063, 0.4601, 0.8461], ["O", 0.6022, 0.3674, 0.8614], ["O", 0.8216, 0.1388, 0.9626], ["Ga", 0.7583, 0.0534, 0.8845], ["O", 0.0418, 0.6709, 0.9118], ["Be", 0.336, 0.8602, 0.95], ["Be", 0.4129, 0.5106, 0.7305], ["Ga", 0.9238, 0.2862, 0.7385], ["Ga", 0.7454, 0.3383, 0.8408], ["Ga", 0.6169, 0.8118, 0.7148], ["Be", 0.1803, 0.1026, 0.8458], ["O", 0.3222, 0.8745, 0.916], ["O", 0.1899, 0.3562, 0.9633], ["O", 0.6631, 0.5763, 0.9142], ["O", 0.1693, 0.8629, 0.7479], ["Ga", 0.3138, 0.1434, 0.9002], ["Ga", 0.1685, 0.319, 0.8841], ["Ga", 0.1675, 0.5061, 0.9448], ["Ga", 0.621, 0.1584, 0.9393], ["O", 0.8519, 0.2874, 0.701]]}, "definitions": "The barrier for holes is the channel's valence edge less the insulator's, and that for electrons is the insulator's conduction edge less the channel's. By our own rule, the glass's valence edge passes over one filled level for every 20 anions, which in oxides usually puts it 0.2 to 0.7 eV under the highest, and with nitrogen can put it further. Its conduction edge passes over up to as many empty levels that are spread over fewer than ten atoms.", "run_times": ["r²SCAN and HSE06 on the channel's crystal (8 atoms): 8 s on 16 vCPUs (Intel Xeon).", "melt, quench and vibrations of the glass with PET-MAD, 6 runs (135 atoms): 3,420 to 3,479 s each on 4 vCPUs (AMD EPYC).", "r²SCAN relaxation of the glass in the DFT code, 6 runs (135 atoms): 154 to 451 s each on 16 vCPUs (AMD EPYC).", "levels of the glass in the DFT code, once with HSE06 and twice with dielectric-dependent PBE0, 6 runs (135 atoms): 289 to 646 s each on 16 vCPUs (AMD EPYC, Intel Xeon).", "melt and quench of the insulator on the channel with PET-MAD, 10 runs (306 atoms): 882 to 3,652 s each on 16 vCPUs (AMD EPYC, Intel Xeon).", "r²SCAN relaxation of the stack in the DFT code, 10 runs (402 atoms): 173 to 358 s each on 16 vCPUs (AMD EPYC, Intel Xeon)."]}